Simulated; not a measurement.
{"formula": "Na2MgScF7", "space_group": "Imma", "property": "spin–orbit splittings at the band edges", "method": {"name": "r²SCAN with spin–orbit coupling", "program": "dft", "known_error": "In our tests on 11 semiconductors with no atom heavier than tellurium, r²SCAN's split-off energies were typically 5% under the measured ones (in Carrier and Wei, arXiv:cond-mat/0403409), while its gaps are usually too narrow, and its spin splittings have had only one test against measurement (Sakano et al., arXiv:1205.3005)."}, "notes": ["The bands, and so the gap, were made self-consistent with spin–orbit coupling, with no atom moved.", "The crystal has an inversion, which with time reversal keeps every level twofold, so no band's spins are split.", "Coordinates of k are in the reciprocal axes of the conventional cell.", "The remaining notes are on the crystal's structure and ground state.", "The gap of a halide in r²SCAN is typically 25 to 35% too narrow, by our tests."], "values": {"r²SCAN_gap_without_the_coupling_eV": 7.09, "r²SCAN_gap_with_the_coupling_eV": 7.08, "valence_top_at": "zone-boundary point k = (0, 1, 0)", "conduction_bottom_at": "Γ", "valence_spin_splitting_meV": 0, "valence_spin_splitting_coefficient_α_eV_Å": 0, "conduction_spin_splitting_meV": 0, "conduction_spin_splitting_coefficient_α_eV_Å": 0}, "structure": {"cell": {"a": 7.294, "b": 10.395, "c": 7.505}, "sites": [["Na", "4a", 0, 0, 0], ["Na", "4c", 0.25, 0.25, 0.25], ["Mg", "4d", 0.25, 0.25, 0.75], ["Sc", "4b", 0, 0, 0.5], ["F", "4e", 0, 0.25, 0.8245], ["F", "8h", 0, 0.0963, 0.2638], ["F", "16j", 0.2079, 0.1182, 0.5645]], "relaxed_in": "r²SCAN", "starting_structure": "a calculated one from the Materials Project"}, "ground_state": {"method": "r²SCAN", "program": "dft", "energy_above_hull_meV_per_atom": 10, "magnetic_order": "none"}, "notes_on_the_results": {"notes": ["Without the coupling, neither edge is a threefold level that lies clear of the other bands, so no split-off energy is given."]}, "run_times": {"this_property": ["r²SCAN+SOC single point with band energies (22 atoms, 45 k-points, with a search for the band edges over many further k-points): 19 s on 16 vCPUs (AMD EPYC)."]}}